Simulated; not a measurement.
{"formula": "LaTaRu", "space_group": "P4/nmm", "property": "plasma frequency and Fermi velocity", "method": {"name": "r²SCAN", "program": "The DFT code and BoltzTraP2 26.3.1", "known_error": "In our tests on 28 metals, its plasma frequencies missed the measured ones by 13% in the median and were mostly too high, most of all in the magnets Fe and FeSn, at 1.7 and 2.6 times the measured."}, "notes": ["BoltzTraP2 interpolated the bands from 360 irreducible k-points. The sums over the Fermi surface are at 300 K, without spin–orbit coupling. The plasma frequency is Drude's, unscreened. All electrons are taken to have one mean free path λ, which isn't calculated. Correlations that make electrons heavier are left out."], "values": {"plasma_frequency_eV": 4.41, "rms_fermi_velocity_1e5_m_per_s": 3.83, "resistivity_times_mean_free_path_1e-16_ohm_m2": 10.3, "lowest_plasma_frequency_eV": 4.39, "highest_plasma_frequency_eV": 4.42, "resistivity_times_mean_free_path_along_best_axis_1e-16_ohm_m2": 10.0, "resistivity_times_mean_free_path_along_worst_axis_1e-16_ohm_m2": 10.4}, "structure": {"origin_choice": 2, "cell": {"a": 4.516, "c": 6.797}, "sites": [["La", "2c", 0.25, 0.25, 0.3665], ["Ta", "2a", 0.75, 0.25, 0], ["Ru", "2c", 0.25, 0.25, 0.8156]], "relaxed_in": "r²SCAN", "starting_structure": "a calculated one from the Alexandria database"}, "ground_state": {"method": "r²SCAN", "program": "dft", "energy_above_hull_meV_per_atom": 112, "magnetic_order": "none"}, "notes_on_the_results": {"notes": ["The plasma frequency is 4.42 eV in the ab plane and 4.39 along c, with a root mean square of 4.41. On their own k-mesh, these sums have 1.17 states per eV and atom at the Fermi level.", "The resistivity times λ is 10.4 × 10⁻¹⁶ Ω m² in the ab plane and 10.0 along c, with a harmonic mean of 10.3."]}, "run_times": {"this_property": ["r²SCAN single point with band energies, 2 runs (6 atoms, 288 k-points): 19 s (bands at 63 k-points) and 20 s (bands at 147 k-points) on 4 vCPUs (Intel Xeon).", "r²SCAN single point with band energies, 3 runs (6 atoms, 288 k-points): from 5 s (bands at 360 k-points) to 11 s (bands at 320 k-points) on 16 vCPUs, summing to 26 s.", "BoltzTraP2, band interpolation and Boltzmann transport, 3 runs (6 atoms, 5 bands): from 3 s (63 irreducible k-points) to 3 s (360 irreducible k-points) on 4 vCPUs (Intel Xeon), summing to 9 s.", "Together these used 10 vCPU-minutes."]}}